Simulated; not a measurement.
{"material": "amorphous La₅₇Hf₄₃ oxide", "family": "amorphous high-κ oxides", "design": {"base": "La", "second": "Hf", "second_percent": 43, "third": null, "third_percent": 0, "fourth": null, "fourth_percent": 0, "nitrogen": 0}, "nominal_atomic_percent": {"Hf": 15.84, "La": 20.99, "O": 63.17}, "method": "One cell of this glass, which learned potentials quenched from the melt and DFT then relaxed. One cell's values scatter about the glass's. Springs kept the hot anions from pairing. So fast a quench leaves more disorder than a real glass has, and the composition may really crystallise or unmix. VASP then calculated the cells in r²SCAN+rVV10 at one k-point, without spin. A learned potential proposes how the ions follow a strain or a field, and directions in which it slides are pinned. That can leave one cell's modulus a fifth too high. The moduli are Voigt's averages, an upper bound. Neighbours are counted within 1.32 times the cation's usual distance to its three nearest anions, and their means are over the cations. The mean bond length averages each kind of bond's median. The formation energy is from the elements' crystals and molecules, with no correction. The electrons' responses are plain r²SCAN's. The spectrum is of independent electrons on a finer mesh, with the empty bands raised by HSE06's shift. Tauc's line is fitted where α is 30,000 to 200,000 per cm, and no gap is given where it ends well below the cells' lowest transitions. The index is at 633 nm, from ε∞ in a finite field, with that spectrum's dispersion.", "check_against_measurements": {"summary": "Against measurements on dense films and bulk glasses of oxides and oxynitrides, this method's mean error, and its root-mean-square error in a change, were: density 1% low and 5% (45 cases); Young's modulus 18% low and 21% (29 cases); index 1% high and 3% (34 cases); dielectric constant κ 3% low and 37% (76 cases); Tauc gap 13% low and 23% (31 cases, and 1 with no value). Over amorphous materials of all sorts, they were 1% high and 2% for 50 bond lengths, and 1% high and 13% for 53 coordination numbers. No formation energy or thermal conductivity was compared.", "properties": {"density": {"bar": "met", "least_change_taken_as_resolved": "12%"}, "Young's modulus": {"bar": "missed, with an error in a change of 21% (23% among films), against a bar of 11% and 64% for predicting no change", "least_change_taken_as_resolved": "26%"}, "refractive index": {"bar": "missed, with an error in a change of 4.1% among films, against a bar of 3.5% and 19% for predicting no change", "least_change_taken_as_resolved": "7%"}, "dielectric constant κ": {"bar": "missed, with an error in a change of 37% (45% among films), against a bar of 15% and 90% for predicting no change", "least_change_taken_as_resolved": "57%"}, "Tauc gap": {"bar": "missed, with an error in a change of 23%, against a bar of 9% and 39% for predicting no change", "least_change_taken_as_resolved": "26%"}, "mean bond length": {"bar": "missed, with an error in a change of 2.7% among films, against a bar of 2% and 22% for predicting no change", "least_change_taken_as_resolved": "4%"}, "mean coordination number": {"bar": "missed, with an error in a change of 13% (15% among films), against a bar of 10% and 69% for predicting no change", "least_change_taken_as_resolved": "17%"}}}, "known_limit": "In the comparison with measurements, five of nine films with much La or Zr had a calculated κ of 1.6 to 1.8 times the measured one, though two of LaLuO₃ had a third too little. So a rise in κ that comes from adding either may not be real.", "atoms_in_the_cell": {"Hf": 16, "La": 22, "O": 65}, "density_g_per_cm3": 7.389, "youngs_modulus_gpa": 107.14, "mean_coordination": 6.5, "mean_bond_length_angstrom": 2.329, "formation_energy_ev_per_atom": -3.762, "static_dielectric_constant": 22.764, "refractive_index": 2.057, "tauc_gap_ev": 5.38, "bulk_modulus_gpa": 93.424, "shear_modulus_gpa": 40.929, "electronic_dielectric_constant": 4.107, "hse06_gap_between_levels_at_gamma_ev": 4.993, "failures": [], "structure_from_the_learned_potential": {"cubic_cell_side_angstrom": 11.64, "positions_angstrom": {"Hf": [[8.624, 10.706, 10.161], [8.902, 7.217, 0.392], [2.805, 1.813, 9.283], [3.956, 1.436, 0.883], [5.643, 6.315, 7.253], [8.876, 9.354, 3.777], [2.487, 6.378, 4.97], [2.95, 9.937, 2.773], [6.958, 5.442, 4.56], [5.414, 3.166, 3.06], [3.092, 8.609, 7.376], [10.763, 4.971, 11.495], [5.216, 3.828, 9.933], [10.513, 6.021, 5.2], [6.073, 7.841, 9.94], [11.359, 0.655, 4.028]], "La": [[11.585, 1.464, 11.398], [10.879, 9.861, 0.935], [1.55, 3.609, 3.241], [0.593, 3.056, 6.752], [1.268, 6.935, 1.768], [6.041, 10.093, 1.007], [8.525, 8.518, 7.11], [5.071, 2.989, 6.553], [2.96, 0.306, 5.52], [7.517, 2.129, 0.093], [0.307, 11.047, 8.316], [9.009, 1.043, 6.632], [0.404, 9.12, 5.283], [4.951, 6.309, 1.387], [11.176, 7.505, 9.277], [6.547, 0.353, 4.32], [5.35, 8.588, 4.475], [8.669, 4.65, 8.415], [2.661, 9.771, 10.943], [2.777, 5.985, 9.742], [9.527, 3.505, 3.043], [5.509, 11.315, 8.577]], "O": [[2.049, 4.574, 5.585], [10.488, 10.44, 3.417], [9.774, 8.03, 4.988], [7.255, 9.47, 9.055], [6.914, 7.759, 0.158], [9.518, 11.551, 8.666], [4.519, 7.553, 8.574], [4.671, 4.789, 8.125], [5.944, 4.214, 1.479], [9.44, 8.97, 10.768], [4.518, 8.693, 2.1], [1.516, 9.349, 1.425], [4.406, 10.776, 3.999], [11.085, 4.137, 4.669], [11.494, 1.785, 2.326], [0.372, 4.672, 1.397], [11.079, 7.296, 0.275], [9.896, 3.017, 7.357], [2.861, 7.027, 0.101], [5.072, 4.586, 4.478], [9.204, 5.428, 1.195], [7.203, 3.47, 9.879], [4.992, 9.418, 10.585], [8.921, 5.529, 4.158], [5.235, 5.853, 10.58], [5.206, 2.265, 11.286], [1.489, 10.976, 3.851], [3.136, 3.703, 10.081], [6.882, 4.736, 6.588], [7.047, 9.967, 3.123], [4.137, 7.095, 6.036], [2.657, 8.43, 4.092], [4.864, 2.087, 8.737], [0.764, 1.725, 9.071], [9.158, 8.497, 1.947], [6.575, 0.997, 6.655], [6.865, 7.216, 5.794], [10.113, 6.219, 7.158], [7.148, 6.825, 8.496], [4.605, 9.891, 6.821], [2.716, 2.016, 7.202], [7.317, 3.352, 3.858], [8.143, 10.243, 5.515], [2.854, 5.748, 3.029], [11.227, 0.201, 6.102], [9.487, 0.091, 0.096], [0.427, 5.424, 9.95], [2.341, 1.394, 11.381], [1.622, 7.442, 6.556], [1.946, 8.434, 9.111], [9.471, 1.408, 4.273], [5.999, 1.281, 2.039], [1.894, 10.159, 6.758], [3.83, 11.091, 1.168], [1.212, 1.869, 4.785], [9.985, 3.151, 11.256], [0.489, 6.783, 4.238], [6.942, 0.041, 10.72], [3.218, 11.447, 9.22], [0.392, 10.725, 10.697], [9.384, 6.127, 10.246], [6.319, 6.797, 3.249], [4.748, 1.799, 4.611], [3.498, 2.718, 2.277], [10.765, 9.088, 7.597]]}}, "structure_relaxed_by_dft": {"cubic_cell_side_angstrom": 11.603, "positions_angstrom": {"Hf": [[8.631, 10.632, 10.109], [8.857, 7.195, 0.385], [2.826, 1.813, 9.3], [3.945, 1.397, 0.886], [5.65, 6.287, 7.224], [8.851, 9.308, 3.77], [2.503, 6.364, 4.961], [2.926, 9.923, 2.785], [6.961, 5.422, 4.477], [5.332, 3.168, 2.983], [3.091, 8.596, 7.346], [10.727, 4.966, 11.454], [5.212, 3.817, 10.114], [10.504, 6.004, 5.217], [6.051, 7.84, 9.896], [11.306, 0.668, 4.019]], "La": [[11.545, 1.461, 11.375], [10.831, 9.831, 0.948], [1.56, 3.603, 3.256], [0.587, 3.037, 6.758], [1.233, 6.917, 1.785], [6.012, 10.07, 1.011], [8.502, 8.497, 7.083], [5.021, 3.011, 6.585], [2.969, 0.317, 5.505], [7.513, 2.019, 0.106], [0.348, 11.041, 8.3], [8.983, 1.046, 6.631], [0.403, 9.106, 5.279], [4.876, 6.329, 1.36], [11.173, 7.459, 9.204], [6.563, 0.378, 4.296], [5.337, 8.578, 4.456], [8.607, 4.63, 8.409], [2.636, 9.732, 10.927], [2.813, 5.973, 9.703], [9.599, 3.567, 2.94], [5.494, 11.309, 8.577]], "O": [[2.102, 4.561, 5.611], [10.455, 10.404, 3.42], [9.766, 7.999, 4.975], [7.247, 9.448, 8.992], [6.895, 7.797, 0.151], [9.517, 11.532, 8.647], [4.521, 7.549, 8.524], [4.746, 4.791, 8.228], [5.492, 4.02, 1.127], [9.436, 8.898, 10.713], [4.471, 8.656, 2.113], [1.474, 9.321, 1.462], [4.399, 10.781, 3.966], [11.091, 4.132, 4.689], [11.468, 1.767, 2.309], [0.276, 4.655, 1.479], [11.035, 7.223, 0.284], [9.852, 3.02, 7.377], [2.818, 7.036, 0.096], [5.06, 4.599, 4.371], [9.135, 5.407, 1.195], [7.188, 3.461, 9.922], [4.965, 9.412, 10.535], [8.937, 5.524, 4.156], [5.222, 5.921, 10.583], [5.172, 1.966, 11.103], [1.468, 10.95, 3.857], [3.148, 3.702, 10.162], [6.847, 4.697, 6.505], [7.028, 9.939, 3.106], [4.141, 7.068, 6.02], [2.673, 8.424, 4.131], [4.837, 2.124, 8.709], [0.773, 1.756, 9.063], [9.127, 8.464, 1.944], [6.557, 1.022, 6.655], [6.856, 7.197, 5.751], [10.084, 6.2, 7.171], [7.141, 6.804, 8.466], [4.608, 9.883, 6.788], [2.712, 1.999, 7.202], [7.293, 3.5, 3.479], [8.123, 10.212, 5.5], [2.856, 5.741, 3.009], [11.195, 0.242, 6.094], [9.448, 0.065, 0.112], [0.448, 5.368, 9.92], [2.317, 1.356, 11.353], [1.622, 7.401, 6.566], [1.944, 8.411, 9.077], [9.407, 1.432, 4.251], [5.973, 1.253, 2.001], [1.904, 10.144, 6.724], [3.779, 11.03, 1.168], [1.21, 1.865, 4.778], [9.931, 3.131, 11.327], [0.511, 6.765, 4.234], [6.954, 11.565, 10.694], [3.181, 11.404, 9.175], [0.381, 10.672, 10.664], [9.356, 6.08, 10.214], [6.346, 6.773, 3.166], [4.81, 1.857, 4.569], [3.406, 2.575, 2.351], [10.755, 9.07, 7.559]]}}, "run_times": ["melt and quench on the learned potential PET-MAD-S 1.6, 5 runs (98 to 103 atoms): 5,199 to 12,194 s each on 4 vCPUs (AMD EPYC, Intel Xeon).", "r²SCAN+rVV10 relaxation in VASP, 6 runs (98 to 103 atoms): 651 to 2,847 s each on 16 vCPUs (AMD EPYC, Intel Xeon).", "r²SCAN response to a field in VASP, 4 runs (98 to 103 atoms): 1,911 to 3,703 s each on 16 vCPUs (AMD EPYC, Intel Xeon).", "r²SCAN+rVV10 force constants in VASP, 4 runs (98 to 103 atoms): 771 to 2,779 s each on 16 vCPUs (AMD EPYC, Intel Xeon).", "r²SCAN+rVV10 elastic constants in VASP, 6 runs (98 to 103 atoms): 1,272 to 3,362 s each on 16 vCPUs (AMD EPYC, Intel Xeon).", "HSE06 levels in VASP, 4 runs (98 to 103 atoms): 362 to 660 s each on 16 vCPUs (AMD EPYC, Intel Xeon).", "r²SCAN optical spectrum in VASP, 4 runs (98 to 103 atoms): 865 to 1,078 s each on 16 vCPUs (AMD EPYC, Intel Xeon).", "r²SCAN response to a field in VASP (again, by damped steps, as the Born charges had missed their sum rule) (98 atoms): 1,827 s on 16 vCPUs (Intel Xeon).", "melt and quench on the learned potential PET-MAD-S 1.6 (with VASP's single points, to correct its pressure) (103 atoms): 8,940 s on 4 vCPUs (Intel Xeon)."]}